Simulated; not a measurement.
{"formula": "Cu6Zn5Ge", "space_group": "P2/m", "property": "Bader charges", "method": {"name": "r²SCAN, with Bader's analysis of the density", "program": "our DFT code", "known_error": "In our tests on over 100 crystals, our DFT code's and VASP's mean charges of an element differed by 0.01 e in the median, and by about 0.3 e at most, in perchlorates, where our DFT code's match a calculation with all the electrons."}, "notes": ["Sites are numbered by element in the order of the structure's list, and are given only where an element's atoms differ by 0.05 e or more.", "A Bader charge is not an oxidation state: in a salt it's usually smaller, and in an alloy it also counts how the atoms share the space.", "Our own script averages the atoms' charges, and gives any maximum of the density on a bond between two like atoms of a non-metal or metalloid to those atoms.", "Electrons between the atoms, as in an electride, count as an atom's unless the density has a maximum there."], "structure": {"cell": {"a": 4.369, "b": 5.472, "c": 6.569, "beta": 104.78}, "sites": [["Cu", "2i", 0, 0.2488, 0], ["Cu", "4o", 0.253, 0.2476, 0.6697], ["Zn", "1d", 0.5, 0, 0], ["Zn", "2m", 0.2401, 0, 0.3369], ["Zn", "2n", 0.2419, 0.5, 0.343], ["Ge", "1e", 0.5, 0.5, 0]], "relaxed_in": "r²SCAN", "starting_structure": "a calculated one from the Alexandria database"}, "values": {"mean_charges_e": {"Cu": -0.12, "Zn": 0.18, "Ge": -0.21}, "charges_of_unlike_sites_e": {"Zn1": 0.23, "Zn2": 0.15, "Zn3": 0.19}, "mean_basin_volumes_Å3": {"Cu": 12.5, "Zn": 12.3, "Ge": 15.6}}, "ground_state": {"method": "r²SCAN", "program": "our DFT code", "energy_above_hull_meV_per_atom": 44, "magnetic_order": "none"}, "run_times": {"this_property": ["Our DFT code, r²SCAN single point with Bader charges (12 atoms, 588 k-points): 28 s on 16 vCPUs (AMD EPYC)."]}}